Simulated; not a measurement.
{"formula": "PbV4Se8", "space_group": "C2/m", "property": "electric field gradients and quadrupole couplings", "method": {"name": "r²SCAN", "program": "dft", "known_error": "In our tests on 74 crystals, none a known magnet or with a U, 83 quadrupole couplings lay typically 10% from the measured ones, but small ones can be far off, and in four salts with nearly degenerate d orbitals Fe's Mössbauer splittings were mostly 1.6 to 3 times too large."}, "notes": ["The gradients are for atoms at rest. Vzz is the tensor's principal value of largest size. A coupling is the size of eQVzz/h, for the isotope's tabulated quadrupole moment Q (Stone, IAEA, INDC(NDS)-0833, 2021). A site's number counts its element's sites in the structure's order.", "Spin–orbit coupling is left out, which can move the gradients at and beside Pb. In our tests it moved some heavy elements' by next to nothing, and Bi's in Bi₂Se₃ by over half.", "We haven't compared a gradient at Pb with measurement, so the known error doesn't cover it.", "The gradients are those of the magnetic state, whose order, uneven filling of the orbitals or slight distortion can give a site a gradient or an asymmetry that the structure's symmetry forbids. Where it makes a site's atoms differ, the largest is given. An NQR line leaves out the hyperfine field of that order, which would split it.", "The remaining notes are on the crystal's structure and ground state.", "Without a U, r²SCAN can turn an insulating sulfide or selenide with moments into a metal, as r²SCAN did GaV₄S₈ in our tests, though most such metals had no gap in HSE06 either.", "r²SCAN can give a metal moments that are too large, or that the real one lacks, and can choose the wrong order."], "caution": "Some of these results are doubtful; see the notes after them.", "structure": {"cell": {"a": 12.251, "b": 7.141, "c": 9.276, "beta": 128.81}, "sites": [["Pb", "2a", 0, 0, 0], ["V", "4h", 0, 0.2826, 0.5], ["V", "4i", 0.2742, 0, 0.5036], ["Se", "4i", 0.007, 0, 0.3308], ["Se", "4i", 0.4689, 0, 0.2686], ["Se", "8j", 0.2367, 0.2547, 0.2957]], "relaxed_in": "r²SCAN", "starting_structure": "a calculated one from the Alexandria database"}, "values": {"sites": {"Pb": {"Vzz_1e21_V_per_m2": -12.4, "asymmetry": 0.63}, "V1": {"Vzz_1e21_V_per_m2": 2.62, "asymmetry": 0.83, "Vzz_axis": "at 61° to its shortest bond (to Se)", "isotope": "51V", "quadrupole_coupling_size_MHz": 3.29, "highest_NQR_line_MHz": 0.653}, "V2": {"Vzz_1e21_V_per_m2": -2.2, "asymmetry": 0.96, "Vzz_axis": "at 40° to its shortest bond (to Se)", "isotope": "51V", "quadrupole_coupling_size_MHz": 2.76, "highest_NQR_line_MHz": 0.533}, "Se1": {"Vzz_1e21_V_per_m2": 5.54, "asymmetry": 0.3}, "Se2": {"Vzz_1e21_V_per_m2": -7.62, "asymmetry": 0.13}, "Se3": {"Vzz_1e21_V_per_m2": 5.95, "asymmetry": 0.57}}}, "ground_state": {"method": "r²SCAN", "program": "dft", "energy_above_hull_meV_per_atom": 24, "magnetic_order": "ferromagnetic", "kind_of_order_is_decided_in_this_method": false}, "notes_on_the_results": {"notes": ["By Löwdin's projections, V1's d orbitals hold 3.73 electrons, and dxy + dx²−y² − (dxz + dyz)/2 − dz² is +0.14, with z along the axis of Vzz; V2's d orbitals hold 3.72 electrons, and dxy + dx²−y² − (dxz + dyz)/2 − dz² is −0.08, with z along the axis of Vzz. These counts move charge from anions to cations, so they compare only between sites with like neighbours, and to about 0.03 electron. A positive imbalance makes Vzz more positive, but uneven p orbitals, which aren't counted, often outweigh it.", "At Pb, Se1, Se2 and Se3, a coarser mesh of k-points may change the gradient by up to a quarter, or by 0.04 × 10²¹ V/m² where it is small.", "Where the asymmetry is near 1, Vzz's sign and axis say little.", "The remaining notes are on the crystal's structure and ground state.", "Learned potentials relaxed some other structures of this formula and put them higher, and DFT didn't calculate them, so one may still be lower.", "The magnetic order is undecided, since the lowest states are too close to rank with confidence."]}, "run_times": {"this_property": ["r²SCAN single point with electric field gradients, 2 runs (13 atoms, spin-polarised): 96 s (294 k-points) and 4.1 min (648 k-points) on 16 vCPUs (Intel Xeon).", "r²SCAN single point (13 atoms, 294 k-points, spin-polarised): 2.1 min on 16 vCPUs (Intel Xeon).", "Together these used 2.1 vCPU-hours."]}}